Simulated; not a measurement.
{"formula": "RbScGeCl6", "space_group": "P312", "property": "Bader charges", "method": {"name": "r²SCAN+rVV10, with Bader's analysis of the density", "program": "our DFT code", "known_error": "In our tests on over 100 crystals, our DFT code's and VASP's mean charges of an element differed by 0.01 e in the median, and by about 0.3 e at most, in perchlorates, where our DFT code's match a calculation with all the electrons."}, "notes": ["A Bader charge is not an oxidation state: in a salt it's usually smaller, and in an alloy it also counts how the atoms share the space.", "Our own script averages the atoms' charges, and gives any maximum of the density on a bond between two like atoms of a non-metal or metalloid to those atoms.", "The remaining notes are on the crystal's structure and ground state.", "The gap of a halide in r²SCAN+rVV10 is typically 25 to 35% too narrow, by our tests."], "values": {"mean_charges_e": {"Rb": 0.89, "Sc": 2.01, "Ge": 1.21, "Cl": -0.69}, "mean_basin_volumes_Å3": {"Rb": 28.8, "Sc": 9.7, "Ge": 16.1, "Cl": 33.6}}, "structure": {"cell": {"a": 6.716, "c": 7.004}, "sites": [["Rb", "1a", 0, 0, 0], ["Sc", "1d", "1/3", "2/3", 0.5], ["Ge", "1f", "2/3", "1/3", 0.5], ["Cl", "6l", 0.0175, 0.38, 0.293]], "relaxed_in": "r²SCAN+rVV10", "starting_structure": "a calculated one from the Alexandria database"}, "ground_state": {"method": "r²SCAN+rVV10", "program": "our DFT code", "energy_above_hull_meV_per_atom": 39, "magnetic_order": "none"}, "notes_on_the_results": {"notes": ["The basins leave out 6% of the cell, where the density is under 0.001 electrons per bohr³."]}, "run_times": {"this_property": ["Our DFT code, r²SCAN+rVV10 single point with Bader charges (9 atoms, 150 k-points): 16 s on 4 vCPUs (AMD EPYC)."]}}